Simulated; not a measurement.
{"formula": "SrZn2N2", "space_group": "P-3m1", "property": "Seebeck coefficient against doping and temperature", "of": {"carriers": "holes"}, "method": {"name": "Boltzmann equation at a constant relaxation time, on r²SCAN's bands with spin–orbit coupling", "program": "The DFT code and BoltzTraP2 26.3.1", "known_error": "In our tests on 18 doped crystals with gaps under 1 eV in r²SCAN, it missed 76 measured coefficients by 24 μV/K in the median, and nine in ten by under 100."}, "notes": ["BoltzTraP2 interpolated the bands from 160 k-points that symmetry leaves distinct, and misses further points near the edges by about 2 meV.", "Each mass is that of one parabolic band with as many holes and the same conductivity or Seebeck coefficient. Those are of the holes alone, and count the undoped crystal's own among them.", "The values without an axis are for grains of all orientations side by side.", "While one sign of carrier conducts, the coefficient depends on how the relaxation time changes with energy, and not on its length. The second set of values has scattering in proportion to the density of states, which in doped crystals missed measurements by more, nearly always falling short, and sometimes had the wrong sign.", "Doping only moves the Fermi level in the static crystal's bands, which is crude at 10²¹ per cm³. Phonon drag and polarons are left out, and whether the crystal can be so doped or so heated isn't calculated."], "caution": "Some of these results are doubtful; see the notes after them.", "structure": {"cell": {"a": 3.528, "c": 6.224}, "sites": [["Sr", "1a", 0, 0, 0], ["Zn", "2d", "1/3", "2/3", 0.3714], ["N", "2d", "1/3", "2/3", 0.7232]], "relaxed_in": "r²SCAN", "starting_structure": "a calculated one from the Materials Project"}, "values": {"net_doping_per_cm3": [1e+18, 1e+19, 1e+20, 1e+21], "seebeck_coefficient_microvolt_per_K": {"300 K": [549, 352, 171, 63], "600 K": [656, 459, 267, 116], "900 K": [620, 524, 330, 158]}, "seebeck_coefficient_with_scattering_by_density_of_states_microvolt_per_K": {"300 K": [482, 287, 116, 28], "600 K": [579, 385, 196, 59], "900 K": [-371, 404, 252, 91]}, "seebeck_coefficient_by_axis_microvolt_per_K": {"a": {"300 K": [546, 349, 166, 62], "600 K": [651, 453, 262, 114], "900 K": [625, 520, 326, 157]}, "c": {"300 K": [563, 367, 189, 68], "600 K": [676, 479, 286, 121], "900 K": [603, 536, 341, 160]}}, "conductivity_over_relaxation_time_1e18_per_ohm_m_s": {"300 K": [0.033, 0.33, 3.2, 27], "600 K": [0.03, 0.3, 3.0, 27], "900 K": [0.03, 0.28, 2.8, 25]}, "conductivity_over_relaxation_time_by_axis_1e18_per_ohm_m_s": {"a": {"300 K": [0.041, 0.41, 3.9, 30], "600 K": [0.035, 0.35, 3.5, 30], "900 K": [0.034, 0.32, 3.1, 28]}, "c": {"300 K": [0.019, 0.19, 1.9, 21], "600 K": [0.02, 0.2, 2.0, 21], "900 K": [0.022, 0.2, 2.0, 19]}}, "undoped_seebeck_coefficient_microvolt_per_K": {"600 K": -545, "900 K": -353}, "undoped_seebeck_coefficient_with_scattering_by_density_of_states_microvolt_per_K": {"600 K": -770, "900 K": -504}, "undoped_seebeck_coefficient_by_axis_microvolt_per_K": {"a": {"600 K": -514, "900 K": -334}, "c": {"600 K": -619, "900 K": -400}}, "undoped_conductivity_over_relaxation_time_1e18_per_ohm_m_s": {"600 K": 0.00055, "900 K": 0.021}, "undoped_conductivity_over_relaxation_time_by_axis_1e18_per_ohm_m_s": {"a": {"600 K": 0.00059, "900 K": 0.022}, "c": {"600 K": 0.00049, "900 K": 0.019}}, "undoped_carriers_of_each_sign_per_cm3": {"600 K": 2700000000000000.0, "900 K": 1.1e+17}, "fermi_level_below_the_valence_band_top_eV": {"300 K": [-0.1, -0.03, 0.04, 0.2], "600 K": [-0.26, -0.14, -0.01, 0.18], "900 K": [-0.44, -0.26, -0.08, 0.15]}, "conductivity_mass_in_electron_masses": {"300 K": [0.84, 0.84, 0.87, 1.0], "600 K": [0.93, 0.93, 0.95, 1.1], "900 K": [1.0, 1.0, 1.0, 1.1]}, "seebeck_mass_in_electron_masses": {"300 K": [1.5, 1.5, 1.6, 2.2], "600 K": [1.8, 1.8, 1.8, 2.2], "900 K": [2.0, 2.0, 2.0, 2.2]}, "highest_power_factor_over_relaxation_time_1e10_W_per_m_K2_s": {"300 K": 11, "600 K": 36, "900 K": 63}, "doping_at_that_power_factor_per_cm3": {"300 K": 1e+21, "600 K": 1e+21, "900 K": 1e+21}, "seebeck_coefficient_at_that_power_factor_microvolt_per_K": {"300 K": 63, "600 K": 116, "900 K": 158}, "with_a_coefficient_of_at_least_100_microvolt_per_K": {"highest_power_factor_over_relaxation_time_1e10_W_per_m_K2_s": {"300 K": 10}, "doping_at_that_power_factor_per_cm3": {"300 K": 3e+20}, "seebeck_coefficient_at_that_power_factor_microvolt_per_K": {"300 K": 101}}, "gap_of_these_bands_eV": 0.94}, "ground_state": {"method": "r²SCAN", "program": "dft", "energy_above_hull_meV_per_atom": 0, "magnetic_order": "none"}, "notes_on_the_results": {"notes": ["The undoped crystal's own electrons and holes change the coefficient by 10 μV/K or more up to 10¹⁸ per cm³ at 900 K, and the second set's often at heavier doping and lower temperature too. Those values hang on the gap, and on giving electrons and holes the same relaxation time. r²SCAN usually makes a gap too narrow. HSE06 gives these bands a gap of 1.65 eV.", "The bands have a gap of 0.94 eV, against a gap of 0.94 eV without spin–orbit coupling.", "Within 0.3 eV of their top, the valence bands have maxima at Γ (one valley, shared by 2 bands) and at Γ (one valley, 0.15 eV lower).", "The undoped values hang on the gap, and the coefficient above all on the assumption that electrons and holes have the same relaxation time. At 600 K they hold only for a perfect crystal, since a real one's defects can outnumber so few carriers. At 600 K the coefficient can be tens of μV/K off, since the sums count no state over 18 kT from the Fermi level. At 300 K the gap is too wide for the sums to give them.", "The highest power factor is sought among the dopings of 10¹⁷ to 10²¹ per cm³ that give the coefficient the carriers' own sign, and leave the Fermi level within 0.5 eV of the gap. At 300, 600 and 900 K it is still rising at one of those limits. At 300 K its coefficient is under 100 μV/K in size, so the carriers' own conduction of heat would leave a poor thermoelectric.", "The remaining notes are on the crystal's structure and ground state.", "Learned potentials relaxed some other structures of this formula and put them higher, and DFT didn't calculate them, so one may still be lower.", "At its size, the gap in r²SCAN is typically 20 to 40% too narrow, by our tests, and can be under half the real one."]}, "run_times": {"this_property": ["r²SCAN+SOC single point with band energies, 2 runs (5 atoms, 320 k-points, bands at 76 k-points): 9 to 10 s each on 16 vCPUs (Intel Xeon).", "r²SCAN+SOC single point with band energies, 2 runs (5 atoms, 320 k-points): 12 s (bands at 3 k-points) and 17 s (bands at 29 k-points) on 4 vCPUs (Intel Xeon).", "BoltzTraP2, band interpolation and Boltzmann transport (5 atoms, 6 bands, 160 irreducible k-points): 32 s on 4 vCPUs (AMD EPYC).", "BoltzTraP2, band interpolation and search for valleys (5 atoms, 6 bands, 160 irreducible k-points): 26 s on 4 vCPUs (AMD EPYC).", "Together these used 11 vCPU-minutes."]}}